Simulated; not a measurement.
{"formula": "C4H4N4O8", "space_group": "P-1", "property": "Bader charges", "method": {"name": "r²SCAN+rVV10, with Bader's analysis of the density", "program": "our DFT code", "known_error": "In our tests on over 100 crystals, our DFT code's and VASP's mean charges of an element differed by 0.01 e in the median, and by about 0.3 e at most, in perchlorates, where our DFT code's match a calculation with all the electrons."}, "notes": ["Sites are numbered by element in the order of the structure's list, and are given only where an element's atoms differ by 0.05 e or more.", "A Bader charge is not an oxidation state: in a salt it's usually smaller, and in an alloy it also counts how the atoms share the space.", "Our own script averages the atoms' charges, and gives any maximum of the density on a bond between two like atoms of a non-metal or metalloid to those atoms.", "The remaining notes are on the crystal's structure and ground state.", "In a crystal of molecules, the gap in r²SCAN+rVV10 was typically 35 to 45% narrower than by G₀W₀ in our tests."], "values": {"mean_charges_e": {"C": 0.24, "H": 0.16, "O": -0.44, "N": 0.49}, "charges_of_unlike_sites_e": {"C1": 0.47, "C2": 0.01, "C3": 0.02, "C4": 0.47}, "mean_basin_volumes_Å3": {"C": 7.1, "H": 5.1, "O": 15.5, "N": 6.4}}, "structure": {"cell": {"a": 6.091, "b": 7.451, "c": 8.907, "alpha": 85.31, "beta": 86.61, "gamma": 86.9}, "sites": [["C", "2i", 0.0307, 0.0056, 0.1166], ["C", "2i", 0.0884, 0.8679, 0.9999], ["C", "2i", 0.4308, 0.3694, 0.4877], ["C", "2i", 0.4517, 0.4888, 0.6176], ["H", "2i", 0.0144, 0.7389, 0.0279], ["H", "2i", 0.2637, 0.8471, 0.9722], ["H", "2i", 0.2625, 0.3532, 0.4591], ["H", "2i", 0.5182, 0.2383, 0.5019], ["O", "2i", 0.0647, 0.2156, 0.6959], ["O", "2i", 0.1054, 0.623, 0.595], ["O", "2i", 0.2035, 0.5472, 0.823], ["O", "2i", 0.2426, 0.0834, 0.3123], ["O", "2i", 0.249, 0.9579, 0.6962], ["O", "2i", 0.2967, 0.5007, 0.1959], ["O", "2i", 0.3602, 0.144, 0.0795], ["O", "2i", 0.45, 0.7536, 0.2162], ["N", "2i", 0.1085, 0.0618, 0.7464], ["N", "2i", 0.2295, 0.0848, 0.1771], ["N", "2i", 0.2329, 0.5579, 0.6867], ["N", "2i", 0.4184, 0.5955, 0.2532]], "relaxed_in": "r²SCAN+rVV10", "starting_structure": "a measured one from the Crystallography Open Database"}, "ground_state": {"method": "r²SCAN+rVV10", "program": "our DFT code", "energy_above_hull_meV_per_atom": 828, "magnetic_order": "none"}, "notes_on_the_results": {"notes": ["The remaining notes are on the crystal's structure and ground state.", "Its volume ends 6% smaller than in the measured structure from which it began. The calculation leaves out thermal and zero-point expansion."]}, "run_times": {"this_property": ["Our DFT code, r²SCAN+rVV10 single point with Bader charges (40 atoms, 100 k-points): 24 s on 16 vCPUs (AMD EPYC)."]}}